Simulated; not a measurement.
{"series": "Cr through graphene with no defect, under biaxial tension", "what_changes": "the strain", "about": "These values are gathered from the members' own records, and the series may have further members that aren't given here. A pair of members is compared in the methods that have both. The methods disagree on it if two put it in opposite orders, each by more than any stated margin, and it's otherwise too close to tell if one is within that margin. Signs are counted likewise. A percentage is null where the mean size is within the margin. Agreement between methods doesn't show that they're right.", "quantities": [{"quantity": "the barrier for one neutral atom to pass through, from where it lands on the upper face (0 where it falls into the opening; a low one can hide a deep trap, as it leaves out the energy to get away), in eV", "methods_and_checks": ["Plane-wave PAW DFT in our DFT code, on a neutral, free-standing sheet. r²SCAN+rVV10 (in TaS₂ and NbS₂, rev-vdW-DF2) relaxed the minima and paths, which the learned potential PET-MAD-S 1.6 proposed, and the other functionals are single points at its structures. The barriers are unchecked, as we found no measured one for a metal's passage through a known opening. Against related measurements, mostly on supported sheets or bulk crystals, r²SCAN+rVV10 missed two of our marks. Taking a top under the free atom's energy plus 0.3 eV as passable, it gave 4 of 5 reported outcomes (3 of them inferred with DFT's help), but not the only one that was blocked, Au at bilayer silica. For K on graphene it gave a binding 46% (0.46 eV) stronger, and a height just over 7% lower, than those on graphite, against marks of 25% and 7%. It met our marks on 6 bond lengths in graphene's holes (1.2% off on average; 4 are EXAFS fits of N-doped carbon powders) and on adatoms' sites and magnetism (5 of 6 right, but not Co's site). The search can miss a lower path or minimum. A second one, with other random starts and twice the effort, moved 5 of 58 random cases' barriers by over 0.1 eV: one down by 0.4 eV (53%), and four up by 8 to 14%. Another learned potential led DFT to a barrier over 0.1 eV lower in 2 of 27 (by 4 to 5%), and to such a deeper minimum in 1 of 28 (by 7% of its binding). Cells about twice as large moved 10 barriers by 0.05 eV on average (1.5% of their mean, but 45% of the smallest), and their binding energies by up to 7%, though the cases that depend most on the k-mesh weren't among them. In 4 cases VASP, on the same structures, differed by up to 0.02 eV in the barrier (at most 8%) and up to 0.13 eV in the binding energy (29% of that one)."], "members": [{"member": "0%", "note": "In r²SCAN+rVV10 the cell's moment is 6 μB at the upper landing and 2 at the top, so the barrier assumes that the spin changes freely on the way.", "r²SCAN+rVV10": 7.92, "HSE06+rVV10": 8.75, "rev-vdW-DF2": 7.14, "RPBE": 7.08}, {"member": "2%", "note": "In r²SCAN+rVV10 the cell's moment is 6 μB at the upper landing and 2 at the top, so the barrier assumes that the spin changes freely on the way.", "r²SCAN+rVV10": 7.64, "HSE06+rVV10": 8.33, "rev-vdW-DF2": 7.0, "RPBE": 7.15}, {"member": "4%", "note": "In r²SCAN+rVV10 the cell's moment is 6 μB at the upper landing and 2 at the top, so the barrier assumes that the spin changes freely on the way.", "r²SCAN+rVV10": 6.15, "HSE06+rVV10": 6.47, "rev-vdW-DF2": 5.72, "RPBE": 6.4}, {"member": "6%", "note": "In r²SCAN+rVV10 the cell's moment is 5 μB at the upper landing and 2 at the top, so the barrier assumes that the spin changes freely on the way.", "r²SCAN+rVV10": 3.17, "HSE06+rVV10": 3.47, "rev-vdW-DF2": 2.93, "RPBE": 3.6}], "agreement": {"margin": 0.1, "all methods": {"on_each_member's_sign": {"agree": 4, "disagree": 0}, "on_each_pair's_order": {"agree": 5, "disagree": 0, "too_close_to_tell": 1}}, "HSE06+rVV10 against r²SCAN+rVV10": {"on_each_member's_sign": {"agree": 4, "disagree": 0}, "on_each_pair's_order": {"agree": 6, "disagree": 0}, "mean_difference": 0.535, "mean_absolute_difference_as_percent_of_the_mean_size": 8.6, "mean_absolute_difference_in_changes_between_members_as_percent_of_their_mean_size": 12.5}, "rev-vdW-DF2 against r²SCAN+rVV10": {"on_each_member's_sign": {"agree": 4, "disagree": 0}, "on_each_pair's_order": {"agree": 6, "disagree": 0}, "mean_difference": -0.523, "mean_absolute_difference_as_percent_of_the_mean_size": 8.4, "mean_absolute_difference_in_changes_between_members_as_percent_of_their_mean_size": 11.6}, "RPBE against r²SCAN+rVV10": {"on_each_member's_sign": {"agree": 4, "disagree": 0}, "on_each_pair's_order": {"agree": 5, "disagree": 0, "too_close_to_tell": 1}, "mean_difference": -0.162, "mean_absolute_difference_as_percent_of_the_mean_size": 8.1, "mean_absolute_difference_in_changes_between_members_as_percent_of_their_mean_size": 28.9}}}, {"quantity": "the atom's binding energy in the deepest minimum that was found at the opening with the sheet's atoms in their places, from the free atom (positive where it binds), in eV", "methods_and_checks": ["Plane-wave PAW DFT in our DFT code, on a neutral, free-standing sheet. r²SCAN+rVV10 (in TaS₂ and NbS₂, rev-vdW-DF2) relaxed the minima and paths, which the learned potential PET-MAD-S 1.6 proposed, and the other functionals are single points at its structures. The barriers are unchecked, as we found no measured one for a metal's passage through a known opening. Against related measurements, mostly on supported sheets or bulk crystals, r²SCAN+rVV10 missed two of our marks. Taking a top under the free atom's energy plus 0.3 eV as passable, it gave 4 of 5 reported outcomes (3 of them inferred with DFT's help), but not the only one that was blocked, Au at bilayer silica. For K on graphene it gave a binding 46% (0.46 eV) stronger, and a height just over 7% lower, than those on graphite, against marks of 25% and 7%. It met our marks on 6 bond lengths in graphene's holes (1.2% off on average; 4 are EXAFS fits of N-doped carbon powders) and on adatoms' sites and magnetism (5 of 6 right, but not Co's site). The search can miss a lower path or minimum. A second one, with other random starts and twice the effort, moved 5 of 58 random cases' barriers by over 0.1 eV: one down by 0.4 eV (53%), and four up by 8 to 14%. Another learned potential led DFT to a barrier over 0.1 eV lower in 2 of 27 (by 4 to 5%), and to such a deeper minimum in 1 of 28 (by 7% of its binding). Cells about twice as large moved 10 barriers by 0.05 eV on average (1.5% of their mean, but 45% of the smallest), and their binding energies by up to 7%, though the cases that depend most on the k-mesh weren't among them. In 4 cases VASP, on the same structures, differed by up to 0.02 eV in the barrier (at most 8%) and up to 0.13 eV in the binding energy (29% of that one)."], "members": [{"member": "0%", "r²SCAN+rVV10": 0.42, "HSE06+rVV10": 0.25, "rev-vdW-DF2": 0.41, "RPBE": -0.05}, {"member": "2%", "r²SCAN+rVV10": 0.5, "HSE06+rVV10": 0.33, "rev-vdW-DF2": 0.5, "RPBE": 0.04}, {"member": "4%", "r²SCAN+rVV10": 0.65, "HSE06+rVV10": 0.49, "rev-vdW-DF2": 0.66, "RPBE": 0.15}, {"member": "6%", "r²SCAN+rVV10": 0.8, "HSE06+rVV10": 0.72, "rev-vdW-DF2": 0.83, "RPBE": 0.31}], "agreement": {"margin": 0.1, "all methods": {"on_each_member's_sign": {"agree": 2, "disagree": 0, "too_close_to_tell": 2}, "on_each_pair's_order": {"agree": 5, "disagree": 0, "too_close_to_tell": 1}}, "HSE06+rVV10 against r²SCAN+rVV10": {"on_each_member's_sign": {"agree": 4, "disagree": 0}, "on_each_pair's_order": {"agree": 5, "disagree": 0, "too_close_to_tell": 1}, "mean_difference": -0.145, "mean_absolute_difference_as_percent_of_the_mean_size": 24.5, "mean_absolute_difference_in_changes_between_members_as_percent_of_their_mean_size": 21.7}, "rev-vdW-DF2 against r²SCAN+rVV10": {"on_each_member's_sign": {"agree": 4, "disagree": 0}, "on_each_pair's_order": {"agree": 5, "disagree": 0, "too_close_to_tell": 1}, "mean_difference": 0.0075, "mean_absolute_difference_as_percent_of_the_mean_size": 2.1, "mean_absolute_difference_in_changes_between_members_as_percent_of_their_mean_size": 10.1}, "RPBE against r²SCAN+rVV10": {"on_each_member's_sign": {"agree": 2, "disagree": 0, "too_close_to_tell": 2}, "on_each_pair's_order": {"agree": 5, "disagree": 0, "too_close_to_tell": 1}, "mean_difference": -0.48, "mean_absolute_difference_as_percent_of_the_mean_size": 81.0, "mean_absolute_difference_in_changes_between_members_as_percent_of_their_mean_size": 10.9}}}]}